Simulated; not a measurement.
{"formula": "InGa3O6", "space_group": "Cm", "property": "point defect", "of": {"defect": "In vacancy"}, "method": {"name": "r²SCAN supercell at one k-point, searched from several starting structures in PBEsol, corrected for its size, and set against HSE06's band edges", "program": "VASP 6.6.1, with our DFT code for the band edges and the permittivity, and pydefect 0.10.1 for the correction", "known_error": "This sort of defect wasn't checked systematically, but donors' levels deeper than 0.1 eV were 0.4 eV from measured ones on average, and anion vacancies' 0.6 eV; formation energies were 0.5 eV off for Schottky and Frenkel pairs, nearly all in halides, and a like calculation of neutral oxygen vacancies was 0.8 eV off."}, "notes": ["Charges from +3 to −3 were calculated, in a supercell of 90 atoms whose images lie 9.5 Å apart. There, at one mean-value k-point, away from Γ, VASP relaxed 60 defect structures with PBEsol, and then, with r²SCAN, the best at each charge that the defect held. A relaxation stops, often at its first step in the second functional, once it is predicted to gain under 4 meV more in the first or 8 meV in the second, and that gain is counted. One that runs out of steps may have up to 50 meV left. The size correction (after Kumagai and Oba) uses a static permittivity of 10.1 to 19.0 by axis.", "Only the nearest neighbours are listed, so longer bonds may be left out.", "The remaining notes are on the crystal's structure and ground state.", "The gap of an oxide of Zn, Cd, In or tetravalent Sn in r²SCAN is often half the real one."], "caution": "Some of these results are doubtful; see the notes after them.", "structure": {"cell": {"a": 11.506, "b": 3.174, "c": 6.763, "beta": 109.02}, "sites": [["In", "2a", 0, 0, 0], ["Ga", "2a", 0.2506, 0, 0.656], ["Ga", "2a", 0.4943, 0, 0.5226], ["Ga", "2a", 0.7876, 0, 0.2452], ["O", "2a", 0.3602, 0, 0.9164], ["O", "2a", 0.3065, 0, 0.4133], ["O", "2a", 0.6669, 0, 0.5822], ["O", "2a", 0.6329, 0, 0.074], ["O", "2a", 0.9572, 0, 0.291], ["O", "2a", 0.9924, 0, 0.6826]], "relaxed_in": "r²SCAN", "starting_structure": "a calculated one from the Alexandria database"}, "values": {"stable_charges": null, "transition_levels": null, "formation_energy_with_fermi_level_at_valence_band_top_eV": null, "formation_energy_with_fermi_level_in_mid_gap_eV": null}, "ground_state": {"method": "r²SCAN", "program": "our DFT code", "energy_above_hull_meV_per_atom": 96, "magnetic_order": "none"}, "notes_on_the_results": {"notes": ["The perfect crystal gains by a distortion that a defect or a carrier set off in another calculation, so it is probably unstable at 0 K, and these numbers are for the undistorted form.", "The band edges are HSE06's, by our DFT code, 3.3 eV apart. Aligned by the mean electrostatic potential, HSE06's valence-band top lies 0.72 eV below r²SCAN's, and its conduction-band bottom 0.29 eV above r²SCAN's, whose gap is 2.33 eV with the supercell's settings. Unless it is said below, a deep level stays put while those edges move, so its depth changes by that edge's shift.", "The defect's levels aren't settled, since at a charge of +3, +2 and +1 the whole cell rearranged. Started from the same rearrangement, the perfect supercell gains nothing that matters in PBEsol, so the rearrangement is the defect's own, and reaches too far for this cell.", "The study goes on without counting those runs of the defect, so none of the numbers below is settled. That leaves no calculated state at a charge of +2 and +1, though one there may be stable. It may lie far lower, so any formation energy below may be far too high, and any charge beyond those that were calculated is a guess. As the Fermi level rises through the gap, the defect's charge goes from +3 to 0, then −2, then −3. (+3/0) isn't settled: at a charge of +2, a state that holds its electron may be missing. The charge of 0 may not be stable at all, since the state at a charge of +1 may lie lower. (0/−2) isn't settled: it comes out 1.67 eV above the valence-band top and 1.67 eV below the conduction-band bottom, but would move towards the trapped hole's level by as much as that one is too deep, divided by its change of charge. The crossing (0/−3) doesn't depend on that, and lies 1.93 eV above the valence-band top. (−2/−3) lies 2.45 eV above the valence-band top and 0.90 eV below the conduction-band bottom: its hole traps itself on a single O (one with 1 Ga and 1 In neighbours). That comes from the closed shell's own orbital, counted from the band edge, which avoids the self-interaction that spreads such a carrier. This level moves with that edge, so HSE06's shift is no part of its depth.", "At a charge of −3, its 6 nearest O (at first 2.12 to 2.20 Å away) move by up to 0.4 Å outwards and 0.1 Å inwards. At a charge of 0, with one unpaired electron and 63% of the atoms' spin on one O, one O atom nearby moves 1.6 Å, and then has 1 O at 1.35 Å, while one other O atom moves 0.8 Å. At a charge of +3, one O atom nearby moves 2.2 Å, into the empty site, and then has 2 O at 1.38 to 1.51 Å, while one other O atom moves 1.5 Å, and 4 atoms have between them formed 3 O–O bonds of 1.38 to 1.51 Å. At a charge of −2 the defect has the trapped hole. 82% of its orbital is on one O. The O's bond to Ga, of 1.73 Å, lengthens by 0.09 Å, and its bond to In, of 2.02 Å, lengthens by 0.18 Å. The angle between those two bonds opens from 124° to 133°. Farther out, four Ga at 4.29 to 6.41 Å move most, by 0.47 to 0.59 Å.", "Formation energy, not settled: 4.93 eV with the Fermi level in mid-gap (0.67 eV at the valence-band top and 0.68 eV at the conduction-band bottom), under the conditions of growth that favour the defect most, with a chemical potential, counted from the element at 0 K, of −2.99 eV for In, in equilibrium with O₂ gas at 1000 K and 1 bar, solid Ga₂O₃ from the Materials Project and solid InGaO₃ from the Materials Project. Under the conditions that favour it least, it costs 2.98 eV more. These energies put the crystal 96 meV per atom above its competing phases of other formulas, so it is taken as level with them, which narrows the chemical potentials' range or fixes them.", "At a charge of −1 the defect can capture a hole from the valence-band top, which frees 2.06 eV. Its luminescence isn't settled, since its levels aren't, so these numbers are only for information. The atoms then rearrange, by 26.3 amu^½ Å in mass-weighted distance, and give 1.43 eV to phonons, so the emission peaks at 0.63 eV. Of that relaxation, 0.27 eV is the correction for the cell's size, mostly for the ions' polarisation beyond it. The motion and its forces are only those within the cell. An atom moves by 1.5 Å or more, so that distance is too long if a like site lies nearer. By the forces that set off that motion, the phonons' mean energy is 16 meV, and so the Huang–Rhys factor is 91. That makes the band 0.35 eV wide at half its height in the cold, and 0.65 eV at 300 K. The two states' parabolas cross 0.07 eV up, which is the classical barrier to capture without light. Any error in HSE06's gap passes into these energies. This capture is at the level (0/−1), 2.06 eV above the valence-band top and 1.28 eV below the conduction-band bottom. That isn't among the levels above, since the state at a charge of −1 misses being stable by 0.39 eV where it comes nearest. In that state, one O atom nearby moves 1.4 Å, and then has 1 O at 1.49 Å, while 2 other O atoms move 0.8 to 0.9 Å.", "At a charge of +3, +2, +1, 0 and −1 at least one starting structure didn't settle, or rearranged the whole cell, and is left out. At a charge of −1 or above, the vacancy's holes can bond the anions around it in many ways. So further starting structures brought those anions together, or moved one towards the empty site. The most promising new structures, if any, were also relaxed in r²SCAN, and count where it finds them clearly lower. A still lower one isn't ruled out.", "These further numbers aren't settled. States at a charge of +2 and +1 aren't counted, since the whole cell rearranged. If they are counted, then by r²SCAN's own states, at +3, +2, +1, 0, −1, −2 and −3, without the trapped one, the metastable (+2/+1) lies 0.31 eV above the valence-band top, (+3/+1) lies 1.13 eV above the valence-band top, the metastable (+3/+2) lies 1.40 eV below the conduction-band bottom, (+1/−3) lies 1.40 eV below the conduction-band bottom and the uncounted state at a charge of +2 misses being stable by 0.82 eV. The formation energy in mid-gap is then 4.60 eV, under the conditions of growth that favour the defect most.", "The remaining notes are on the crystal's structure and ground state.", "The crystal's relaxation moved far from the starting structure."]}, "run_times": {"this_property": ["Our DFT code, r²SCAN single point (10 atoms, 96 k-points): 8 s on 4 vCPUs (AMD EPYC).", "Our DFT code, HSE06 single point with band energies (10 atoms, 96 k-points, bands at 3 k-points): 15 min on 16 vCPUs (AMD EPYC).", "Our DFT code, r²SCAN single point with band energies (10 atoms, 225 k-points, bands at 4 k-points): 11 s on 4 vCPUs (AMD EPYC).", "Our DFT code, r²SCAN DFPT Γ-point phonons, permittivity and Born charges with their ground state (10 atoms, 135 k-points, further k-points of its own for the field's response): 41 s on 16 vCPUs (AMD EPYC).", "pydefect, finite-size charge corrections, 81 runs: 2 to 11 s each on 4 vCPUs, summing to 4.5 min.", "Its runs, timed or not, include those on the perfect crystal, and any on an element, but not those behind its hull of competing phases."]}}